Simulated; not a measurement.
{"formula": "Nb8Co2RhSb4", "space_group": "I-42m", "property": "magnetic ground state among collinear orders", "method": {"name": "r²SCAN", "program": "dft", "known_error": "On metals of V to Ni other than oxides and halides in our tests, it told rightly whether a magnet has a net moment or is an antiferromagnet in 82 of 96, made strong magnets' net moments 14% too large on average, and gave moments to 13 of 22 that have no magnetic order. Its competing phases and elements may have used any of our builds. Put on one zero, their energies agreed within 0.13 meV per atom in nine of ten, but about one magnetic run in fifty ended in another state."}, "notes": ["The moments are spins alone, and a site's is that within a sphere whose radius is about 0.4 of its atom's shortest bond.", "The values with spin–orbit coupling rest on a further run, with no atom moved and the spins started along c. All the others leave it out.", "r²SCAN puts the magnetic metals Cr, Fe and Co too low in energy beside many of their compounds, so one that has been made can seem unstable, most of all where that element is among its competing phases.", "Plain r²SCAN's moments in the antiferromagnetic metals that we tested were about right where the measured ones are large, but 1 to 2 μB too high where those are about 2 μB or less. Plain r²SCAN also gives moments, small or large, to many metals that have no magnetic order."], "caution": "Some of these results are doubtful; see the notes after them.", "values": {"magnetic_order": "antiferromagnetic", "kind_of_order_is_decided_in_this_method": true, "net_moment_μB_per_formula_unit": 0.0, "site_moments_μB": {"Co": [1.08, -1.08]}, "with_spin_orbit": {"sizes_of_spin_moments_μB": {"Co": 1.05}}, "without_it_on_the_same_k_points": {"sizes_of_spin_moments_μB": {"Co": 1.06}}, "list_of_orders": [{"order": "the ground state's order (spins opposed in all of the Co–Co pairs at 2.46 Å and all at 7.39 Å)", "energy_meV_per_magnetic_atom": -21}, {"order": "spins opposed in all of the Co–Co pairs at 2.46 Å and 2/3 at 7.39 Å", "energy_meV_per_magnetic_atom": -19.5}, {"order": "spins opposed in all of the Co–Co pairs at 2.46 Å and 1/3 at 7.39 Å", "energy_meV_per_magnetic_atom": -16.0}, {"order": "spins opposed in none of the Co–Co pairs at 2.46 Å and 2/3 at 7.39 Å (0.4 μB on Co)", "energy_meV_per_magnetic_atom": -2.8}, {"order": "parallel spins (0.4 μB on Co)", "energy_meV_per_magnetic_atom": 0}]}, "structure": {"cell": {"a": 10.447, "c": 4.949}, "sites": [["Nb", "16j", 0.0815, 0.2957, 0.2411], ["Co", "4c", 0, 0.5, 0], ["Rh", "2a", 0, 0, 0], ["Sb", "8i", 0.1477, 0.1477, 0.722]], "relaxed_in": "r²SCAN", "starting_structure": "a calculated one, made by putting other elements into a structure from the Materials Project or the Crystallography Open Database and relaxing it with the learned potential PET-OMat"}, "ground_state": {"method": "r²SCAN", "program": "dft", "energy_above_hull_meV_per_atom": 76}, "notes_on_the_results": {"notes": ["By their coarse meshes of k-points, the list's energies can be several meV off.", "Spins are opposed in all of the Co–Co pairs at 2.47 Å. The spins form alternating (101) layers, 2.2 Å apart.", "This is the lowest state found from nine collinear starts. The list's distances and energies, per Co, are from rougher runs with fewer k-points, on the structure relaxed from parallel spins. With the two compared states relaxed and with the full k-points, this state lies 23 meV per Co below parallel spins. The list leaves out further states, from −0.3 up."]}}